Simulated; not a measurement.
{"formula": "AuSn3Sb2", "space_group": "Immm", "property": "Mössbauer parameters", "of": {"nucleus": "121Sb"}, "method": {"name": "r²SCAN+rVV10", "program": "dft", "known_error": "In our tests its isomer shifts missed 16 measured ones by 0.5 mm/s on average, and its quadrupole couplings missed 83 measured ones of various elements, three of them Sb's, by 10% in the median."}, "notes": ["The parameters are for atoms at rest. Velocities are for the γ ray of 37.13 keV. The coupling is eQVzz, for the ground level's tabulated quadrupole moment Q of −543 mb (Stone, IAEA, INDC(NDS)-0833, 2021).", "The isomer shift is against InSb, from the density at the nucleus by a straight line that is fitted to the measured shifts of 16 sites. In our tests that line put InSb itself at +0.47 mm/s, and not at zero. How well it ranks similar crystals hasn't been tested.", "Spin–orbit coupling is left out, which can move the gradients at and beside Au, Sn and Sb. In our tests it moved some heavy elements' by next to nothing, and Bi's in Bi₂Se₃ by over half.", "Where the asymmetry is near 1, the signs and Vzz's axis say little."], "structure": {"cell": {"a": 3.305, "b": 5.239, "c": 17.789}, "sites": [["Au", "2a", 0, 0, 0], ["Sn", "2c", 0.5, 0.5, 0], ["Sn", "4i", 0, 0, 0.1541], ["Sb", "4i", 0, 0, 0.3269]], "relaxed_in": "r²SCAN+rVV10", "starting_structure": "a calculated one from the Alexandria database"}, "values": {"sites": {"Sb": {"isomer_shift_mm_per_s": -2.38, "quadrupole_coupling_mm_per_s": 5.64, "Vzz_1e21_V_per_m2": -12.9, "asymmetry": 0.85, "Vzz_axis": "along c (towards a neighbouring Sn)"}}}, "ground_state": {"method": "r²SCAN+rVV10", "program": "dft", "energy_above_hull_meV_per_atom": 129, "magnetic_order": "none"}, "notes_on_the_results": {"notes": ["By Löwdin's projections, Sb's valence shell holds 1.72 s and 3.21 p electrons, of which the p orbital along the axis of Vzz holds 1.14 electrons, and the two across it 1.04 each on average. These counts move charge from anions to cations, so they compare only between sites with like neighbours, and to about 0.03 electron. In our tests an imbalance of under 0.2 electron followed the gradient poorly. In a few test crystals an s electron was worth about −19 mm/s of shift, and a p electron +1."]}, "run_times": {"this_property": ["r²SCAN+rVV10 single point with electric field gradients, 2 runs (6 atoms): 13 s (1,280 k-points) and 30 s (3,125 k-points) on 16 vCPUs (Intel Xeon).", "r²SCAN+rVV10 single point (6 atoms, 560 k-points): 37 s on 4 vCPUs (Intel Xeon).", "Together these used 14 vCPU-minutes."]}}